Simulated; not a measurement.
{"formula": "Tl5PS4Br2", "space_group": "Amm2", "property": "band gap", "method": {"name": "HSE06, without phonons or spin–orbit coupling, but for the values that name the coupling", "program": "dft", "known_error": "In our tests on 150 semiconductors to which it gave 1 to 4 eV, HSE06 missed the measured gap by 0.3 eV on average, and was up to about 1 eV too narrow in ionic ones."}, "notes": ["The change that spin–orbit coupling makes to the gap is from HSE06 made self-consistent with it.", "In our tests on five halides of Tl or Pb, HSE06's gap with the coupling was 0.4 to 1.0 eV narrower than the measured one.", "Coordinates of k are in the reciprocal axes of the conventional cell."], "caution": "The crystal's structure or ground state is in some doubt; see the notes after the results.", "values": {"band_gap_eV": 1.94, "gap_type": "indirect", "valence_top_at": "zone-boundary point k = (0, 1, 0)", "conduction_bottom_at": "zone-boundary point k = (0.5, 1, 0)", "least_direct_gap_eV": 2.08, "least_direct_gap_at": "zone-boundary point k = (0.5, 1, 0)", "band_gap_with_spin_orbit_eV": 1.81, "least_direct_gap_with_spin_orbit_eV": 1.97}, "structure": {"cell": {"a": 9.427, "b": 9.593, "c": 7.972}, "sites": [["Tl", "2a", 0, 0, 0], ["Tl", "8f", 0.268, 0.1849, 0.4226], ["P", "2b", 0.5, 0, -0.015], ["S", "4c", 0.3206, 0, 0.8393], ["S", "4e", 0.5, 0.1762, 0.1321], ["Br", "4d", 0, 0.2048, 0.6895]], "relaxed_in": "r²SCAN+rVV10", "starting_structure": "a calculated one from the Alexandria database"}, "ground_state": {"method": "r²SCAN+rVV10", "program": "dft", "energy_above_hull_meV_per_atom": 50, "band_gap_eV": 1.55, "band_gap_with_spin_orbit_eV": 1.42, "magnetic_order": "none"}, "notes_on_the_results": {"notes": ["The remaining notes are on the crystal's structure and ground state.", "The crystal's relaxation moved far from the starting structure."]}, "run_times": {"this_property": ["HSE06 single point with band energies, 2 runs (12 atoms, bands at 1 k-point): 13 s (16 k-points) and 26 s (32 k-points) on 16 vCPUs (Intel Xeon).", "HSE06+SOC single point with band energies (12 atoms, 16 k-points, bands at 1 k-point): 65 s on 16 vCPUs (Intel Xeon).", "Together these used 28 vCPU-minutes."]}}